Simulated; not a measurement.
{"formula": "AgVF5", "space_group": "C2/c", "property": "band gap and magnetic moments under pressure", "method": {"name": "r²SCAN+U (U = 1 eV on V), from cells of slightly less and more volume with the shape and atoms relaxed, at 0 K", "program": "dft", "known_error": "In our tests of r²SCAN on nine mostly stiff crystals without moments, the gap's dE/d ln V was on average 1.0 eV from the measured one and its dE/dP 7 meV per GPa, though a soft crystal's error per GPa can be many times that, and those tests say nothing of a magnet's slopes."}, "notes": ["The remaining notes are on the crystal's structure and ground state.", "In our tests on five chlorides and bromides, the gap in r²SCAN with a U was up to 1.5 eV too narrow. We have tested no fluoride, whose gap may be several eV too narrow.", "r²SCAN+U can choose the wrong magnetic order, or give one to a crystal that really has none.", "A U can give moments to a compound with one d electron that really has none, as it does the metal SrVO₃, and VO₂, whose ions really pair."], "caution": "Some of these results are doubtful; see the notes after them.", "structure": {"cell": {"a": 8.879, "b": 6.523, "c": 7.658, "beta": 112.25}, "sites": [["Ag", "4e", 0, 0.4799, 0.25], ["V", "4a", 0, 0, 0], ["F", "4e", 0, 0.0391, 0.25], ["F", "8f", 0.0529, 0.2764, 0.0018], ["F", "8f", 0.2089, 0.0678, 0.5999]], "relaxed_in": "r²SCAN+U (U = 1 eV on V)", "starting_structure": "a calculated one from the Alexandria database"}, "values": {"gap_slope_with_pressure_meV_per_GPa": 78.8, "gap_slope_with_log_volume_eV": -1.17, "least_direct_gap_slope_with_log_volume_eV": -1.32, "log_moment_slope_with_log_volume": -0.13, "hydrostatic_bulk_modulus_GPa": 14.8}, "ground_state": {"method": "r²SCAN+U", "program": "dft", "energy_above_hull_meV_per_atom": 0, "band_gap_eV": 0.96, "magnetic_order": "antiferromagnetic", "kind_of_order_is_decided_in_this_method": false}, "notes_on_the_results": {"notes": ["With 2% less and more volume (steps of 0.02 in ln V), and the shape and atoms relaxed, in the same magnetic order, the pressure changes by +0.33 and −0.26 GPa, which is a bulk modulus of 14.8 GPa. Each 1% of volume changes a by 0.53%, b by 0.48% and c by 0.04%, and the angles too.", "The r²SCAN+U gap changes by +21 meV when squeezed and by −26 meV when stretched, so dE/d ln V is −1.17 eV and dE/dP is 78.8 meV per GPa.", "The least direct gap changes by +24 meV when squeezed and by −28 meV when stretched, so its dE/d ln V is −1.32 eV and its dE/dP is 88.9 meV per GPa.", "The integral of the spin density's size, which is 0.17 μB per atom, changes by +0.24% when squeezed and by −0.29% when stretched, so d ln m/d ln V is −0.13.", "Its elastic constants didn't settle whether the structure is mechanically stable, and these results are for it with its symmetry kept.", "The remaining notes are on the crystal's structure and ground state.", "The magnetic order is undecided, since the lowest states are too close to rank with confidence.", "The gap depends on the order: in r²SCAN+U and on the same k-points, another state, with a net moment of 1.0 μB per formula unit, has a gap that is 0.19 eV narrower."]}, "run_times": {"this_property": ["r²SCAN+U relaxation in a fixed cell, 9 runs (14 atoms, 196 k-points, spin-polarised): from 29 s (4 steps) to 3.3 min (6 steps) on 16 vCPUs, summing to 14 min.", "r²SCAN+U single point with band energies, 3 runs (14 atoms, 196 k-points, bands at 91 k-points, spin-polarised): 15 to 41 s each on 16 vCPUs, summing to 94 s.", "Together these used 4.3 vCPU-hours."]}}